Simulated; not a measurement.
{"formula": "BiOBr", "space_group": "P4/nmm", "property": "the gap in a hybrid made for molecules, with unscreened exchange at long range", "method": {"name": "a long-range corrected hybrid, starting from the crystal as relaxed in r²SCAN+rVV10", "program": "dft", "settings": {"hybrid": "CAM-B3LYP"}, "run_in": "CAM-B3LYP", "as_run": ["The DFT code calculated the crystal as relaxed in r²SCAN+rVV10, with no atom moved, in CAM-B3LYP, which has 19% exact exchange at short range and 65% at long range, with parameters fitted to molecules."], "in_general": "CAM-B3LYP (Yanai et al., 2004) and LC-ωPBE (Vydrov and Scuseria, 2006) lack a crystal's screening. Spin–orbit coupling and zero-point motion are left out. Allowing for those, in our tests CAM-B3LYP's gaps were 1 to 3 eV too wide in semiconductors and main-group oxides, and LC-ωPBE's 4 to 5, reaching 5 and 7 with partly filled d shells. CAM-B3LYP was within about 1 eV in alkali halides and alkaline-earth fluorides. The DFT code gives the levels and the moments. Our own scripts find the band edges, taking levels between the k-mesh's points from a like hybrid of shorter range.", "caveats": ["Spin–orbit coupling, which is left out, may narrow this gap. In our tests on 266 insulators with bismuth, pooled over methods from PBE and r²SCAN to hybrids and G₀W₀, it took 0.45 eV off the gap in the median, and up to 1.7."]}, "notes": ["The DFT code calculated the crystal as relaxed in r²SCAN+rVV10, with no atom moved, in CAM-B3LYP, which has 19% exact exchange at short range and 65% at long range, with parameters fitted to molecules."], "values": {"band_gap_by_CAM-B3LYP_in_eV": 5.76}, "structure": {"origin_choice": 2, "cell": {"a": 3.919, "c": 8.161}, "sites": [["Bi", "2c", 0.25, 0.25, 0.1525], ["O", "2a", 0.75, 0.25, 0], ["Br", "2c", 0.25, 0.25, 0.6576]], "relaxed_in": "r²SCAN+rVV10", "starting_structure": "a measured one from the Crystallography Open Database"}, "notes_on_the_results": {"notes": ["Band gap (CAM-B3LYP): 5.76 eV, indirect, from a point near k = (0.4, 0, 0.5) to Z. The least direct gap is 6.01 eV, at Z. Spin–orbit coupling, which is left out, may narrow this gap. In our tests on 266 insulators with bismuth, pooled over methods from PBE and r²SCAN to hybrids and G₀W₀, it took 0.45 eV off the gap in the median, and up to 1.7. r²SCAN+rVV10's own gap is 2.51 eV, and its least direct gap is 2.74 eV. Here k is in the reciprocal axes of the conventional cell."]}, "run_times": {"this_calculation": ["CAM-B3LYP single point (6 atoms, 64 k-points): 7 s on 16 vCPUs (AMD EPYC).", "The DFT code, double-range-separated hybrid single point with band energies (6 atoms, 64 k-points, bands at 2 k-points): 11 s on 16 vCPUs (AMD EPYC).", "Together these used 4.8 vCPU-minutes."]}}